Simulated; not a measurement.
{"material": "amorphous Ge₃₉Te₃₃Se₂₈", "nominal_atomic_percent": {"Ge": 39.0, "Se": 28.0, "Te": 33.0}, "how_its_cells_were_made": "A learned potential (a NEP) cooled 6 melts of about 100 atoms (starting temperature 1200 K) at 0.7 K/ps, under 0.3 GPa, and another, PET-MAD, annealed them. VASP, in r²SCAN+rVV10 without spin, then relaxed each glass's atoms and volume at 0 K. The melts were cooled under a load, which was chosen to bring six trial glasses near their measured densities. So fast a quench leaves more disorder than a real glass has, and the composition may really crystallise or unmix.", "cell": "Number 5 of 6. One cell's values scatter about the glass's.", "atoms_in_the_cell": {"Ge": 39, "Se": 28, "Te": 33}, "structure": {"method": "A learned potential's quench, last relaxed in r²SCAN+rVV10 by our DFT code.", "cubic_cell_side_angstrom": 14.628, "positions_angstrom": {"Ge": [[7.06, 8.51, 4.44], [9.73, 4.7, 5.12], [1.73, 12.71, 12.52], [13.52, 3.27, 12.08], [14.2, 12.12, 5.9], [12.4, 11.98, 12.29], [4.19, 2.29, 7.05], [11.46, 10.16, 14.09], [5.12, 10.21, 6.96], [6.68, 14.26, 4.04], [3.35, 12.0, 1.58], [11.63, 10.57, 2.87], [14.52, 3.16, 14.47], [4.37, 6.45, 14.17], [3.23, 0.53, 14.06], [5.51, 14.62, 0.16], [8.79, 10.22, 5.06], [7.59, 1.06, 7.59], [3.09, 10.68, 5.66], [7.06, 6.87, 2.56], [12.43, 8.86, 10.67], [1.42, 5.72, 11.7], [11.03, 7.14, 7.55], [0.6, 2.78, 8.89], [10.53, 10.83, 6.77], [13.87, 4.82, 1.83], [1.21, 9.86, 10.53], [11.58, 0.25, 6.37], [7.19, 12.06, 9.12], [12.65, 2.22, 4.23], [8.12, 5.09, 8.4], [3.61, 8.65, 2.96], [2.61, 6.5, 7.61], [2.92, 12.5, 3.99], [11.52, 1.24, 14.16], [9.24, 9.67, 10.62], [1.25, 4.0, 4.81], [9.1, 13.7, 13.59], [3.39, 1.32, 3.17]], "Se": [[10.59, 7.83, 11.66], [14.37, 13.2, 11.39], [2.73, 10.63, 12.38], [9.49, 8.91, 8.07], [0.71, 5.9, 3.53], [10.49, 5.15, 8.68], [3.06, 14.54, 11.78], [1.99, 6.4, 13.96], [13.2, 13.54, 7.5], [1.74, 13.44, 0.36], [2.2, 8.62, 4.86], [7.39, 1.65, 5.3], [9.86, 0.22, 0.92], [11.5, 11.06, 10.13], [13.7, 5.73, 11.85], [5.56, 12.3, 0.72], [10.89, 6.99, 5.22], [11.82, 3.92, 2.86], [12.11, 2.56, 6.53], [13.64, 0.97, 0.54], [0.38, 1.96, 4.0], [7.45, 5.09, 6.15], [7.66, 7.7, 0.37], [3.61, 3.39, 4.73], [14.15, 9.22, 12.23], [5.51, 10.03, 3.31], [11.66, 0.02, 4.0], [4.23, 14.27, 5.0]], "Te": [[0.44, 13.16, 3.7], [1.94, 0.95, 7.75], [7.63, 2.81, 9.54], [12.87, 11.85, 1.05], [13.02, 7.05, 0.57], [2.06, 3.3, 11.04], [5.65, 8.7, 13.84], [7.06, 11.87, 6.31], [10.9, 8.23, 1.87], [12.74, 9.95, 5.27], [4.29, 4.62, 8.33], [13.38, 7.89, 8.45], [8.59, 4.86, 2.61], [4.46, 6.21, 2.29], [6.96, 0.22, 12.66], [2.73, 7.5, 10.3], [9.34, 11.8, 3.08], [8.9, 11.15, 13.67], [4.8, 10.68, 9.45], [6.0, 1.65, 2.15], [5.81, 7.74, 6.59], [2.24, 9.71, 1.05], [7.83, 5.41, 12.1], [2.6, 2.85, 0.27], [1.44, 11.35, 7.52], [5.49, 4.36, 13.07], [7.03, 6.95, 9.96], [5.7, 14.24, 8.66], [11.06, 3.59, 13.33], [9.66, 14.12, 7.92], [12.86, 2.17, 9.67], [0.34, 4.84, 7.15], [11.02, 14.38, 11.92]]}}, "density": {"method": "The volume that VASP's r²SCAN+rVV10 gave after the learned potential's quench.", "known_error": "It was about 4% under the measured density in 32 chalcogenide glasses and films.", "g_per_cm3": 4.91}, "thermal_conductivity": {"method": "Calculated by the harmonic theory of Allen and Feldman, in r²SCAN+rVV10 without spin, by our plane-wave PAW DFT code. That relaxed the cell's atoms again at its volume, to 0.003 eV/Å, and found its force constants by perturbation theory, at 300 eV and Γ. They were interpolated to 4×4×4 wavevectors. The long-ranged forces of the Born charges are left out in this cell, where the filled and empty levels at that k-point, which may be a defect's, lie within 0.5 eV, and the levels there are smeared by 0.05 eV. A mode's diffusivity sums its couplings to the others by the heat flux, and we gave that sum's delta function a Gaussian's standard deviation of 0.35 meV, which is four spacings of the lower half of the modes. The modes have Bose–Einstein statistics, and the structure is frozen at every temperature. Anharmonicity, the long free paths of sound waves, any electrons' heat and a film's interfaces are left out.", "known_error": "It usually reads low, and it failed its check on changes. For about 35 chalcogenide glasses and films at room temperature, it gave a median of about 0.75 of the measured value, and 0.6 to 1.15 for eight in ten. Most bulk selenides read about 0.7, as did Ge₂Sb₂Te₅, the best-measured film, while one laboratory's films and two Te-rich glasses mostly read high. It followed the changes among bulk Ge–Ga–Se glasses, but among like tellurides it did worse than assuming none. Other temperatures are unchecked, and many such glasses soften or crystallise below 600 K.", "at_300_k_w_per_m_k": 0.136, "along_x_y_and_z_at_300_k_w_per_m_k": [0.136, 0.131, 0.141], "by_temperature_w_per_m_k": {"100 K": 0.125, "150 K": 0.132, "200 K": 0.134, "250 K": 0.135, "300 K": 0.136, "400 K": 0.137, "500 K": 0.137, "600 K": 0.137}}, "run_times": ["r²SCAN+rVV10 relaxation, perturbation theory and Allen–Feldman sums in our DFT code (100 atoms): 1,238 s on 16 vCPUs (AMD EPYC)."]}